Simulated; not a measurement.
{"formula": "Sn3Sb2Se6", "space_group": "P-3", "property": "Bader charges", "method": {"name": "r²SCAN+rVV10, with Bader's analysis of the density", "program": "our DFT code", "known_error": "In our tests on over 100 crystals, our DFT code's and VASP's mean charges of an element differed by 0.01 e in the median, and by about 0.3 e at most, in perchlorates, where our DFT code's match a calculation with all the electrons."}, "notes": ["A Bader charge is not an oxidation state: in a salt it's usually smaller, and in an alloy it also counts how the atoms share the space.", "Our own script averages the atoms' charges, and gives any maximum of the density on a bond between two like atoms of a non-metal or metalloid to those atoms.", "Electrons between the atoms, as in an electride, count as an atom's unless the density has a maximum there.", "The values leave out spin–orbit coupling."], "caution": "The crystal's structure or ground state is in some doubt; see the notes after the results.", "structure": {"cell": {"a": 7.335, "c": 6.886}, "sites": [["Sn", "1a", 0, 0, 0], ["Sn", "2d", "1/3", "2/3", 0.4506], ["Sb", "2d", "1/3", "2/3", 0.952], ["Se", "6g", 0.0634, 0.3492, 0.7382]], "relaxed_in": "r²SCAN+rVV10", "starting_structure": "a calculated one from the Alexandria database"}, "values": {"mean_charges_e": {"Sn": 0.96, "Sb": 0.91, "Se": -0.78}, "mean_basin_volumes_Å3": {"Sn": 23.9, "Sb": 25.2, "Se": 33.1}}, "ground_state": {"method": "r²SCAN+rVV10", "program": "our DFT code", "energy_above_hull_meV_per_atom": 96, "magnetic_order": "none"}, "notes_on_the_results": {"notes": ["The remaining notes are on the crystal's structure and ground state.", "The ground state's bands, in r²SCAN+rVV10, touch or overlap only slightly, and that functional can close a real gap."]}, "run_times": {"this_property": ["Our DFT code, r²SCAN+rVV10 single point with Bader charges (11 atoms, 324 k-points): 15 s on 16 vCPUs (AMD EPYC)."]}}